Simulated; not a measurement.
{"formula": "Ti4GeN2", "space_group": "Cmcm", "property": "vacancy", "of": {"defect": "Ti vacancy", "site": ["Ti", "4c", 0, 0.4168, 0.25], "charge": 0}, "method": {"name": "r²SCAN supercell, relaxed in a fixed cell", "program": "dft", "known_error": "In 25 pure metals the vacancy's energy was 0.3 eV from the measured one on average and up to 1.1 eV off; no alloy or metallic compound was checked, and of magnetic compounds only two oxides, whose O vacancies were 0.3 and 0.9 eV too high."}, "notes": ["It is in a supercell of 70 atoms that repeats every 9.5 Å.", "In the compound the chemical potential of Ti is at most its element's, and wherever it is lower, the vacancy costs less by as much.", "An element's sites are numbered in the order in which the structure lists them."], "values": {"formation_energy_with_its_atom_put_in_its_element_eV": 2.5, "the_same_with_no_atom_moved_eV": 3.31, "element_as": "ω-Ti (space group P6/mmm, lower in r²SCAN than its usual form)", "change_of_net_moment_muB": 0.0}, "structure": {"cell": {"a": 3.183, "b": 10.197, "c": 10.617}, "sites": [["Ti", "4a", 0, 0, 0], ["Ti", "4c", 0, 0.4168, 0.25], ["Ti", "8f", 0, 0.2594, 0.6042], ["Ge", "4c", 0, 0.109, 0.25], ["N", "8f", 0, 0.3658, 0.0612]], "relaxed_in": "r²SCAN", "starting_structure": "a calculated one from the Alexandria database"}, "ground_state": {"method": "r²SCAN", "program": "dft", "energy_above_hull_meV_per_atom": 46, "magnetic_order": "none"}, "notes_on_the_results": {"notes": ["Of the sites that DFT relaxed, the cheapest is Ti2.", "Relaxing moves the nearest atoms: 2 N by 0.12 Å outwards.", "A learned potential (PET-OMat) gave DFT its first guesses, and found no other low minimum by pushing the atoms around this vacancy. Also relaxed: Ti3, 0.03 eV higher (its largest move is Ge's 0.20 Å). A further site was relaxed only with that potential, which puts Ti1 higher, though it can misrank them."]}, "run_times": {"this_property": ["The learned potential PET-OMat, relaxations of a supercell with a vacancy (69 atoms, 3 defect positions): 45 s on 16 vCPUs (AMD EPYC).", "r²SCAN relaxation in a fixed cell, 3 runs (3×3×3 k-mesh): from 85 s (69 atoms, 4 steps) to 1.8 min (69 atoms, 5 steps) on 16 vCPUs (Intel Xeon), summing to 4.9 min.", "r²SCAN single point, 6 runs (69 atoms): from 74 s (3×3×3 k-mesh, spin-polarised) to 3.7 min (180 k-points) on 16 vCPUs (Intel Xeon), summing to 15 min.", "r²SCAN single point, 2 runs (69 atoms, 3×3×3 k-mesh): 90 s to 1.9 min each on 4 vCPUs (Intel Xeon 6975P-C).", "r²SCAN single point (14 atoms, 900 k-points): 11 s on 16 vCPUs (AMD EPYC).", "r²SCAN single point (14 atoms, 135 k-points): 9 s on 4 vCPUs (Intel Xeon 6975P-C).", "Together these used 5.9 vCPU-hours.", "Its runs, timed or not, include those on the perfect crystal, but not any shared ones behind its element's energy."]}}